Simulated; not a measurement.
{"step": "MoBr* → Mo* + Br*", "face": "Mo₃Si(110)", "about": "Part of a network of reactions for the thermal atomic layer deposition of Mo3Si on itself. The slab was cut from the crystal at rev-vdW-DF2's lattice (a = 4.891 Å), and is 6.7 Å thick, with its lowest 44% of atoms held and Si outermost. In rev-vdW-DF2 it had the lowest surface energy of 15 endings of 5 low-index faces that aren't polar, each in its smallest cell, at chemical potentials midway between those of the film's equilibria with its two neighbouring solids. In rev-vdW-DF2's tests of this slab with Cl, CO and an adatom, a finer k-mesh than the energies' moved an energy of adsorption by up to 0.008 eV (0.5%), a wider cell (where the site was the same) by 0.005 eV (0.3%), and more held layers by 0.05 eV (3.1%), where the percentages are of those energies' mean size.", "method": "Plane-wave PAW DFT in our DFT code. rev-vdW-DF2 made the structures and vibrations, from starts that learned potentials proposed, and r²SCAN+rVV10, optB88-vdW and RPBE are single points on those structures. optB88-vdW is close kin to rev-vdW-DF2, so their agreement shows little, and RPBE has no dispersion, so it binds large fragments too weakly. A star marks what is adsorbed. Each fragment is alone in its cell on a clean face, where a film that grows is crowded and rough. Energies are electronic, with no zero-point energy unless they say so. The slab is Mo48Si24, with its lowest 32 atoms held, in a cell of 1.35 nm² by 22.5 Å, with a dipole correction. Its k-mesh is 2×2 shifted for structures and 3×3 shifted for energies, which are extrapolated from a Gaussian smearing of 0.2 eV. Each energy had a search for lower electronic states. rev-vdW-DF2's also tested for a magnet, and the other methods have spin only where it found one. Wavenumbers are with the slab held still, so by the reduced mass the stretch of a bond to one of its atoms is too low, by up to about half where that atom is much the lighter. Reactants and products are each at their lowest found, and apart, from runs that aren't among those timed here. Atoms count as bonded within 1.22 times the sum of their covalent radii plus 0.1 Å, and hollows of different stacking aren't told apart.", "search": "The learned potential PET-MAD began 18 scans and 40 guesses with the bonds half made, and refined the lowest, which it also tried at 24 other places. Another learned potential climbed from 32 copies of the lowest tops. DFT tried 2 of the lowest paths, and a lower one may exist. Moves between sites and conformers are taken to be faster than the step. One calculator jumped between all these structures, which is the likely cause of any warning on its trajectory's energy.", "known_errors": ["Against 15 barriers of small molecules on Ru, Rh, Ir and NiAl, derived from measurements (three are those of functionals that match molecular beams, one of them RPBE), the mean absolute error was 0.41 eV (46% of the mean size) in rev-vdW-DF2, 0.50 (55%) in r²SCAN+rVV10, 0.35 (39%) in optB88-vdW and 0.16 (18%) in RPBE. On average rev-vdW-DF2 put the 7 from the gas 0.56 eV (77%) too low, the 5 splittings on the surface 0.29 eV (31%) too low and the 3 recombinations 0.28 eV (22%) too high. In rev-vdW-DF2, 29 differences between them of over 0.2 eV (0.87 on average) were 58% off, and 86% had the right sign. So rev-vdW-DF2 missed our pass mark (0.2 eV and 25%, with differences under 50% off and 85% right in sign). RPBE met it. Trends between faces are barely tested. No measured case had a halogen, a precursor or a large ligand, or was on Mo or a silicide.", "In all 26 whole reactions that were checked against tabulated enthalpies (of metal halides, carbonyls and RuO₄), all four methods put the way from the gaseous precursor to the film too far uphill, by a mean 1.6 to 1.9 eV a molecule (47% to 57% of the mean size). Their spread doesn't show this error, and how it's shared among the steps is unknown.", "A random 162 steps were searched again on PET-MAD alone, about three times as hard and from another seed. In rev-vdW-DF2 its top was over 0.1 eV lower (about 14% of a typical barrier) in 24, and that much higher in 11. Only 10 of the lower ones were converged saddles that lead to the products, and those were at most 0.5 eV lower.", "As a test of the program alone, VASP made r²SCAN+rVV10 single points on the same structures for 1099 steps of smaller fragments without spin. Its barriers differed from our DFT code's by a mean 0.004 eV (0.6% of their mean size), and by at most 0.03."], "outcome": "The top is a saddle that was converged on DFT's forces, with a negative curvature along its mode. DFT relaxations from its two sides gave the structures before and after it. Those could stop at 0.05 eV/Å, so either may be a shelf and no true minimum.", "top_above_the_reactants_eV": {"rev-vdW-DF2": 0.85, "r²SCAN+rVV10": 0.96, "optB88-vdW": 0.86, "RPBE": 1.03, "range": "0.18 eV, 19% of their mean size (0.11 eV without RPBE)"}, "reaction_energy_eV": {"rev-vdW-DF2": 0.85, "r²SCAN+rVV10": 0.94, "optB88-vdW": 0.87, "RPBE": 1.0, "range": "0.15 eV, 16% of their mean size (0.09 eV without RPBE)", "signs": "agree"}, "rates": {"about": "By transition-state theory, at kT/h over the highest in free energy of the top and the two sides, with no tunnelling, diffusion or count of equivalent paths. Where two fragments meet, a constant is per site, and is to be multiplied by both coverages. The adsorbate's atoms vibrate harmonically on a rigid slab, with imaginary modes and those under 50 cm⁻¹ raised to that, which understates the entropy of what is loosely bound.", "°C": [200, 300, 400], "forward": {"rev-vdW-DF2_zero_point_change_to_the_top_eV": -0.01, "rev-vdW-DF2_prefactor_over_the_top_at_300_°C_per_s": "2.3e+12", "log10_rate_constant_per_s": {"rev-vdW-DF2": [3.4, 5.0, 6.1], "r²SCAN+rVV10": [2.2, 4.0, 5.3], "optB88-vdW": [3.3, 4.9, 6.0], "RPBE": [1.5, 3.4, 4.8], "range": [1.9, 1.6, 1.3], "range_without_RPBE": [1.2, 1.0, 0.8]}}, "backward": {"rev-vdW-DF2_zero_point_change_to_the_top_eV": -0.01, "rev-vdW-DF2_prefactor_over_the_top_at_300_°C_per_s": "2.2e+12", "log10_rate_constant_per_s": {"rev-vdW-DF2": [12.4, 12.4, 12.4], "r²SCAN+rVV10": [12.2, 12.2, 12.2], "optB88-vdW": [12.5, 12.5, 12.5], "RPBE": [12.1, 12.1, 12.2], "range": [0.4, 0.4, 0.3], "range_without_RPBE": [0.3, 0.3, 0.3]}}}, "in_rev-vdW-DF2": {"apart": {"MoBr*": "Mo to 3 Mo and 3 Si", "Mo*": "Mo to 3 Mo and 3 Si", "Br*": "Br to 1 Mo and 1 Si"}, "along_the_path": {"before": {"eV_against_the_top_on_the_structures_mesh": -0.84, "parting_Mo1–Br2_Å": 2.43, "bonded": "Mo to 3 Mo and 3 Si"}, "top": {"eV_against_the_top_on_the_structures_mesh": 0.0, "parting_Mo1–Br2_Å": 4.01, "bonded": "Mo to 3 Mo and 3 Si; Br to 1 Mo and 1 Si"}, "after": {"eV_against_the_top_on_the_structures_mesh": -0.01, "parting_Mo1–Br2_Å": 4.27, "bonded": "Mo to 3 Mo and 3 Si; Br to 1 Mo and 1 Si"}}, "at_the_top": {"bonds_to_the_slab_Å": {"Mo1–Mo(s)": [2.38, 2.73, 2.77], "Mo1–Si(s)": [2.54, 2.69, 2.76], "Br2–Mo(s)": [2.72], "Br2–Si(s)": [2.74]}, "bader_charge_e": -0.31, "bader_charges_e": {"Mo1": 0.21, "Br2": -0.52}, "work_function_eV": {"clean": 4.7, "with_it": 4.79}, "d_band_centre_of_the_bonded_atoms_when_clean_eV": -0.34, "largest_move_of_a_slab_atom_Å": 0.16, "wavenumbers_cm-1": "36i 50 79 133 154 198", "structure_Å": "Mo1 0.00 0.00 0.80; Br2 1.08 -3.66 2.04; Mo(s) 0.60 -1.22 -1.57; Mo(s) -1.42 0.21 -1.57; Mo(s) 1.05 1.57 -0.65; Si(s) -1.34 2.32 0.12; Si(s) 2.56 -0.44 0.12; Si(s) -1.46 -1.95 0.07; Mo(s) 0.20 -3.87 -0.53; Si(s) 2.57 -4.79 0.03"}}, "run_times": ["a search for a fragment's poses with the learned potential PET-MAD (74 atoms): 146 s on 16 vCPUs (AMD EPYC).", "a search for a step's saddles with the learned potential PET-MAD (74 atoms): 614 s on 16 vCPUs (AMD EPYC).", "rev-vdW-DF2 search for a saddle and its ends in our DFT code, with the learned potential PET-MAD choosing the steps (74 atoms): 760 s on 16 vCPUs (AMD EPYC).", "rev-vdW-DF2 relaxation of a slab in our DFT code (72 atoms): 31 s on 16 vCPUs (AMD EPYC).", "rev-vdW-DF2 single point on a slab in our DFT code, with a search for lower electronic states, 3 runs (72 to 74 atoms): 19 to 325 s each on 16 vCPUs (AMD EPYC).", "r²SCAN+rVV10 single point on a slab in our DFT code, with a search for lower electronic states, 2 runs (72 to 74 atoms): 95 to 153 s each on 16 vCPUs (AMD EPYC).", "optB88-vdW single point on a slab in our DFT code, with a search for lower electronic states, 2 runs (72 to 74 atoms): 30 to 61 s each on 16 vCPUs (AMD EPYC).", "RPBE single point on a slab in our DFT code, with a search for lower electronic states, 2 runs (72 to 74 atoms): 39 to 60 s each on 16 vCPUs (AMD EPYC).", "searches for saddles and their ends with a learned potential, and not DFT (74 atoms): 24 s on one shared H100.", "rev-vdW-DF2 force constants of an adsorbate by finite differences in our DFT code (74 atoms): 196 s on 16 vCPUs (AMD EPYC)."]}